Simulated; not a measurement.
{"formula": "Mn3Zn2N", "space_group": "P4_132", "property": "plasma frequency and Fermi velocity", "method": {"name": "r²SCAN", "program": "The DFT code and BoltzTraP2 26.3.1", "known_error": "In our tests on 28 metals, its plasma frequencies missed the measured ones by 13% in the median and were mostly too high, most of all in the magnets Fe and FeSn, at 1.7 and 2.6 times the measured."}, "notes": ["BoltzTraP2 interpolated the bands from 128 irreducible k-points. The sums over the Fermi surface are at 300 K, without spin–orbit coupling, averaged over magnetic domains. The plasma frequency is Drude's, unscreened. All electrons are taken to have one mean free path λ, which isn't calculated. Correlations that make electrons heavier are left out.", "These are the figures of the magnetic order that is given, and can change much with that order.", "The remaining notes are on the crystal's structure and ground state.", "r²SCAN can give a metal moments that are too large, or that the real one lacks, and can choose the wrong order.", "r²SCAN's large moments on Mn made several metals' volumes over 5% too large in our tests."], "caution": "The crystal's structure or ground state is in some doubt; see the notes after the results.", "structure": {"cell": {"a": 6.589}, "sites": [["Mn", "12d", 0.125, 0.2102, 0.4602], ["Zn", "8c", 0.0707, 0.0707, 0.0707], ["N", "4a", 0.375, 0.375, 0.375]], "relaxed_in": "r²SCAN", "starting_structure": "a calculated one from the Alexandria database"}, "values": {"plasma_frequency_eV": 1.58, "rms_fermi_velocity_1e5_m_per_s": 1.63, "resistivity_times_mean_free_path_1e-16_ohm_m2": 36.0}, "ground_state": {"method": "r²SCAN", "program": "dft", "energy_above_hull_meV_per_atom": 22, "magnetic_order": "antiferromagnetic", "kind_of_order_is_decided_in_this_method": false}, "notes_on_the_results": {"notes": ["On their own k-mesh, these sums have 0.43 states per eV and atom at the Fermi level.", "The remaining notes are on the crystal's structure and ground state.", "The magnetic order is undecided, since the lowest states are too close to rank with confidence.", "A non-collinear magnetic order, of which none was calculated, is likely to be lower.", "In its magnetic order, a distortion strains the crystal by up to 0.3% and shifts atoms by up to 0.04 Å, which is averaged out in the structure that is given."]}, "run_times": {"this_property": ["r²SCAN single point with band energies, 3 runs (24 atoms, 500 k-points, spin-polarised): from 45 s (bands at 54 k-points) to 2.5 min (bands at 320 k-points) on 16 vCPUs (AMD EPYC), summing to 4.7 min.", "BoltzTraP2, band interpolation and Boltzmann transport, 2 runs (24 atoms, 16 bands): 3 s (54 irreducible k-points) and 3 s (128 irreducible k-points) on 4 vCPUs (Intel Xeon).", "Together these used 76 vCPU-minutes."]}}